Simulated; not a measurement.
{"formula": "Na2MnSe2S", "space_group": "C2/m", "property": "orbital make-up of the electronic states", "method": {"name": "r²SCAN, with Löwdin's projections of the states", "program": "our DFT code", "known_error": "In our tests on 61 crystals, our DFT code and VASP agreed within 0.05 eV on a centre and 1 point on a share nine times in ten, but another choice of orbitals often changes a share by 10 to 60% of itself, and typically moves a centre by 0.1 eV, or by 0.3 for an early metal's d and 0.7 for a metal's p."}, "notes": ["Our DFT code projects the states on free atoms' orbitals, made orthogonal by Löwdin's method, and our own script averages over energy, so counts and shares are approximate.", "A shell's centre is the mean energy of the middle 80% of its filled states, over all its element's atoms, and its marks are the means around their 10% and 90% points. Its count includes its share of the bonds, so a formally empty shell has one too.", "Energies are from the valence-band top, and states are counted down to −12 eV, or −17 for Se 4p and S 3p. A shell may have gaps between its marks, so its centre is a mean and needn't be a level. Weight in a distant band can pull a mark far out, and the centre too.", "The shares of the highest filled and the lowest empty state are means over any states that are degenerate with them. Those within 0.3 eV can differ, since a flatter band nearby can outweigh that state.", "The rest of the states lies in shells that aren't named, such as most elements' outer s, or in no orbital, as between the atoms. Most metals' empty p shells aren't projected on, so their neighbours' counts and shares take in part of that weight.", "These states are calculated without spin–orbit coupling, which would split Se 4p.", "The remaining notes are on the crystal's structure and ground state.", "r²SCAN can choose the wrong magnetic order, or give one to a crystal that really has none."], "caution": "The crystal's structure or ground state is in some doubt; see the notes after the results.", "values": {"filled_shells": {"Mn 3d": {"electrons_per_atom": 5.3, "centre_eV": -3.16, "lower_mark_eV": -4.3, "upper_mark_eV": -1.6}, "Se 4p": {"electrons_per_atom": 4.8, "centre_eV": -2.18, "lower_mark_eV": -4.2, "upper_mark_eV": -0.5}, "S 3p": {"electrons_per_atom": 4.9, "centre_eV": -2.54, "lower_mark_eV": -4.4, "upper_mark_eV": -0.8}}, "shares_within_0.3_eV_of_the_valence_band_top_percent": {"Se 4p": 75, "S 3p": 17, "Mn 3d": 5, "the rest": 3}, "shares_within_0.3_eV_of_the_conduction_band_bottom_percent": {"Se 4p": 42, "Mn 3d": 33, "S 3p": 17, "the rest": 8}, "shares_of_the_highest_filled_state_percent": {"Se 4p": 86, "S 3p": 10, "Mn 3d": 3, "the rest": 1}, "shares_of_the_lowest_empty_state_percent": {"Se 4p": 53, "Mn 3d": 31, "S 3p": 8, "the rest": 8}}, "structure": {"cell": {"a": 6.617, "b": 11.357, "c": 7.004, "beta": 108.69}, "sites": [["Na", "2a", 0, 0, 0], ["Na", "2d", 0, 0.5, 0.5], ["Na", "4g", 0, 0.3536, 0], ["Mn", "4h", 0, 0.1599, 0.5], ["Se", "8j", 0.2422, 0.1905, 0.2907], ["S", "4i", 0.1886, 0, 0.7028]], "relaxed_in": "r²SCAN", "starting_structure": "a calculated one from the Open Quantum Materials Database"}, "ground_state": {"method": "r²SCAN", "program": "our DFT code", "energy_above_hull_meV_per_atom": 30, "magnetic_order": "antiferromagnetic"}, "notes_on_the_results": {"notes": ["The remaining notes are on the crystal's structure and ground state.", "Without a U, the gap in r²SCAN of a compound with moments on an open d shell can be several times too narrow."]}, "run_times": {"this_property": ["Our DFT code, r²SCAN single point with density of states (24 atoms, 75 k-points, 500-point k-mesh for the density of states, spin-polarised): 2.2 min on 16 vCPUs (Intel Xeon)."]}}